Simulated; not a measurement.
{"step": "(EtCp)* + O* → cyclo[C(CHCH3)CHCHCHCH]* + OH*", "abbreviations": {"EtCp": "ethylcyclopentadienyl, C7H9"}, "face": "Co(0001)", "about": "Part of a network of reactions for the thermal atomic layer deposition of Co on itself. The slab was cut from the crystal at rev-vdW-DF2's lattice (a = 2.478, c = 4.003 Å), and is 6.0 Å thick, with its lowest 50% of atoms held. It's a magnet in rev-vdW-DF2, with up to 1.7 μB on an atom, and the learned potentials that proposed its structures take no spin. In rev-vdW-DF2's tests of this slab with Cl, CO and an adatom, a finer k-mesh than the energies' moved an energy of adsorption by up to 0.02 eV (1.2%), a wider cell (where the site was the same) by 0.01 eV (0.7%), and more held layers by 0.02 eV (0.9%), where the percentages are of those energies' mean size. r²SCAN+rVV10 makes the clean slab a stronger magnet than rev-vdW-DF2 does (1.80 μB an atom against 1.67), and can stand apart on it: counted from CH₄ and H₂, it puts a C atom 0.67 eV higher, against at most 0.13 on the pure metals without spin.", "method": "Plane-wave PAW DFT in our DFT code. rev-vdW-DF2 made the structures and vibrations, from starts that learned potentials proposed, and r²SCAN+rVV10, optB88-vdW and RPBE are single points on those structures. optB88-vdW is close kin to rev-vdW-DF2, so their agreement shows little, and RPBE has no dispersion, so it binds large fragments too weakly. A star marks what is adsorbed. Each fragment is alone in its cell on a clean face, where a film that grows is crowded and rough. Energies are electronic, with no zero-point energy unless they say so. The slab is Co64, with its lowest 32 atoms held, in a cell of 0.85 nm² by 22.5 Å, with a dipole correction. Its k-mesh is 2×2 shifted for structures and 3×3 shifted for energies, which are extrapolated from a Gaussian smearing of 0.2 eV. Each energy had a search for lower electronic states. rev-vdW-DF2's also tested for a magnet, and the other methods have spin only where it found one. Wavenumbers are with the slab held still, so by the reduced mass the stretch of a bond to one of its atoms is too low, by up to about half where that atom is much the lighter. Reactants and products are each at their lowest found, and apart, from runs that aren't among those timed here. Atoms count as bonded within 1.22 times the sum of their covalent radii plus 0.1 Å, and hollows of different stacking aren't told apart.", "search": "The learned potential PET-MAD began 18 scans and 40 guesses with the bonds half made, and refined the lowest, which it also tried at 24 other places. Another learned potential climbed from 32 copies of the lowest tops. DFT tried 4 of the lowest paths, and a lower one may exist. Moves between sites and conformers are taken to be faster than the step. One calculator jumped between all these structures, which is the likely cause of any warning on its trajectory's energy.", "known_errors": ["Against 15 barriers of small molecules on Ru, Rh, Ir and NiAl, derived from measurements (three are those of functionals that match molecular beams, one of them RPBE), the mean absolute error was 0.41 eV (46% of the mean size) in rev-vdW-DF2, 0.50 (55%) in r²SCAN+rVV10, 0.35 (39%) in optB88-vdW and 0.16 (18%) in RPBE. On average rev-vdW-DF2 put the 7 from the gas 0.56 eV (77%) too low, the 5 splittings on the surface 0.29 eV (31%) too low and the 3 recombinations 0.28 eV (22%) too high. In rev-vdW-DF2, 29 differences between them of over 0.2 eV (0.87 on average) were 58% off, and 86% had the right sign. So rev-vdW-DF2 missed our pass mark (0.2 eV and 25%, with differences under 50% off and 85% right in sign). RPBE met it. Trends between faces are barely tested. No measured case had a halogen, a precursor or a large ligand, or was on Mo or a silicide.", "A random 162 steps were searched again on PET-MAD alone, about three times as hard and from another seed. In rev-vdW-DF2 its top was over 0.1 eV lower (about 14% of a typical barrier) in 24, and that much higher in 11. Only 10 of the lower ones were converged saddles that lead to the products, and those were at most 0.5 eV lower.", "As a test of the program alone, VASP made r²SCAN+rVV10 single points on the same structures for 1099 steps of smaller fragments without spin. Its barriers differed from our DFT code's by a mean 0.004 eV (0.6% of their mean size), and by at most 0.03."], "outcome": "The top is a saddle that was converged on DFT's forces, with a negative curvature along its mode. DFT relaxations from its two sides gave the structures before and after it. Those could stop at 0.05 eV/Å, so either may be a shelf and no true minimum.", "top_above_the_reactants_eV": {"rev-vdW-DF2": 1.13, "r²SCAN+rVV10": 0.94, "optB88-vdW": 1.22, "RPBE": 1.38, "range": "0.44 eV, 38% of their mean size (0.28 eV without RPBE)"}, "reaction_energy_eV": {"rev-vdW-DF2": 0.12, "r²SCAN+rVV10": 0.02, "optB88-vdW": 0.14, "RPBE": 0.39, "range": "0.37 eV, 221% of their mean size (0.12 eV without RPBE)", "signs": "too near zero to tell"}, "rates": {"about": "By transition-state theory, at kT/h over the highest in free energy of the top and the two sides, with no tunnelling, diffusion or count of equivalent paths. Where two fragments meet, a constant is per site, and is to be multiplied by both coverages. The adsorbate's atoms vibrate harmonically on a rigid slab, with imaginary modes and those under 50 cm⁻¹ raised to that, which understates the entropy of what is loosely bound.", "°C": [200, 300, 400], "forward": {"rev-vdW-DF2_zero_point_change_to_the_top_eV": -0.18, "rev-vdW-DF2_prefactor_over_the_top_at_300_°C_per_s": "3.4e+12", "log10_rate_constant_per_s": {"rev-vdW-DF2": [2.3, 4.2, 5.5], "r²SCAN+rVV10": [4.4, 5.9, 6.9], "optB88-vdW": [1.5, 3.4, 4.9], "RPBE": [-0.3, 2.0, 3.6], "range": [4.7, 3.9, 3.3], "range_without_RPBE": [2.9, 2.5, 2.0]}}, "backward": {"rev-vdW-DF2_zero_point_change_to_the_top_eV": -0.14, "rev-vdW-DF2_prefactor_over_the_top_at_300_°C_per_s": "5.4e+12", "log10_rate_constant_per_s": {"rev-vdW-DF2": [3.4, 5.1, 6.2], "r²SCAN+rVV10": [4.5, 5.9, 7.0], "optB88-vdW": [2.8, 4.5, 5.8], "RPBE": [3.6, 5.2, 6.4], "range": [1.7, 1.4, 1.2], "range_without_RPBE": [1.7, 1.4, 1.2]}}}, "in_rev-vdW-DF2": {"apart": {"(EtCp)*": "C to 1 Co (×4); C to 2 Co", "O*": "O to 3 Co", "cyclo[C(CHCH3)CHCHCHCH]*": "C to 1 Co (×5)", "OH*": "O to 3 Co"}, "along_the_path": {"before": {"eV_against_the_top_on_the_structures_mesh": -1.14, "parting_C5–H7_Å": 1.11, "forming_H7–O17_Å": 2.87, "bonded": "C to 1 Co (×4); C to 2 Co; O to 3 Co"}, "top": {"eV_against_the_top_on_the_structures_mesh": 0.0, "parting_C5–H7_Å": 1.49, "forming_H7–O17_Å": 1.22, "bonded": "C to 1 Co (×4); C to 2 Co (×2); O to 3 Co"}, "after": {"eV_against_the_top_on_the_structures_mesh": -0.8, "parting_C5–H7_Å": 3.24, "forming_H7–O17_Å": 0.97, "bonded": "C to 1 Co (×6); O to 3 Co"}}, "at_the_top": {"bonds_to_the_slab_Å": {"C5–Co(s)": [2.3], "C8–Co(s)": [2.13], "C9–Co(s)": [2.01], "C11–Co(s)": [2.22, 2.29], "C13–Co(s)": [2.2, 2.33], "C15–Co(s)": [2.02], "O17–Co(s)": [1.94, 1.96, 1.98]}, "own_bonds_Å": {"C1–C5": 1.52, "C5–C8": 1.45, "C8–C9": 1.47, "C9–C11": 1.45, "C11–C13": 1.48, "C8–C15": 1.47, "C13–C15": 1.45, "H7–O17": 1.22}, "bader_charge_e": -1.31, "bader_charges_e": {"C1": 0.03, "C5": -0.19, "C8": -0.11, "C9": -0.14, "C11": -0.18, "C13": -0.18, "C15": -0.14, "O17": -1.05}, "work_function_eV": {"clean": 5.21, "with_it": 4.05}, "d_band_centre_of_the_bonded_atoms_when_clean_eV": -1.39, "moment_of_the_cell_μB": {"clean": 106.89, "with_it": 105.47}, "largest_move_of_a_slab_atom_Å": 0.26, "wavenumbers_cm-1": "1460i 69 83 88 155 199 228 250 256 291 335 348 423 438 480 563 584 616 724 740 750 771 792 862 871 923 944 969 986 1017 1039 1044 1152 1196 1198 1243 1265 1288 1331 1356 1413 1434 1444 2910 2955 2968 3013 3043 3055 3067 3088", "structure_Å": "C1 0.00 0.00 3.29; H2 0.63 -0.69 2.70; H3 0.50 0.20 4.25; H4 -0.95 -0.52 3.49; C5 -0.25 1.30 2.53; H6 -1.00 1.95 3.00; H7 -1.35 0.77 1.68; C8 0.91 2.06 2.13; C9 2.29 1.55 2.07; H10 2.59 0.62 2.55; C11 3.19 2.69 1.94; H12 4.20 2.67 2.36; C13 2.37 3.92 1.92; H14 2.73 4.87 2.33; C15 0.97 3.52 2.04; H16 0.21 4.15 2.50; O17 -2.37 0.22 1.30; Co(s) 0.00 1.56 0.26; Co(s) 2.54 1.52 0.07; Co(s) 3.71 3.72 0.04; Co(s) 1.21 3.80 0.06; Co(s) -3.71 -0.57 0.08; Co(s) -2.50 1.65 0.00; Co(s) -1.19 -0.62 -0.01"}}, "run_times": ["a search for a fragment's poses with the learned potential PET-MAD (80 atoms): 612 s on 16 vCPUs (AMD EPYC).", "a search for a step's saddles with the learned potential PET-MAD (81 atoms): 1,891 s on 16 vCPUs (AMD EPYC).", "rev-vdW-DF2 search for a saddle and its ends in our DFT code, with the learned potential PET-MAD choosing the steps, 2 runs (81 atoms): 902 to 7,249 s each on 16 vCPUs (AMD EPYC, Intel Xeon).", "rev-vdW-DF2 relaxation of a slab in our DFT code (64 atoms): 82 s on 16 vCPUs (Intel Xeon).", "rev-vdW-DF2 single point on a slab in our DFT code, with a search for lower electronic states, 3 runs (64 to 81 atoms): 138 to 505 s each on 16 vCPUs (Intel Xeon).", "r²SCAN+rVV10 single point on a slab in our DFT code, with a search for lower electronic states, 2 runs (64 to 81 atoms): 241 to 314 s each on 16 vCPUs (AMD EPYC).", "optB88-vdW single point on a slab in our DFT code, with a search for lower electronic states, 2 runs (64 to 81 atoms): 277 to 322 s each on 16 vCPUs (Intel Xeon).", "RPBE single point on a slab in our DFT code, with a search for lower electronic states, 2 runs (64 to 81 atoms): 124 to 267 s each on 16 vCPUs (AMD EPYC).", "searches for saddles and their ends with a learned potential, and not DFT (81 atoms): 21 s on one shared H100.", "rev-vdW-DF2 force constants of an adsorbate by finite differences in our DFT code, 3 runs (81 atoms): 1,197 to 2,383 s each on 16 vCPUs (AMD EPYC, Intel Xeon)."]}